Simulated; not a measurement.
{"formula": "BaZrO3", "space_group": "Pm-3m", "property": "dielectric response", "method": {"name": "r²SCAN perturbation theory, at 0 K", "program": "dft", "known_error": "In our tests against measurements, in r²SCAN, electronic permittivities under 5, in transition metals' compounds, were typically 10% off (4 crystals), and static ones over 40 were from 6 to 130% too high, the largest worst (8, mostly measured at room temperature)."}, "notes": ["The indices and the reflectance, at normal incidence, hold well below the gap and above the vibrations, and the polarisability is by Clausius and Mossotti's relation.", "Tensors have x along a and y in the plane of a and b, and a Born tensor is that of the atom at its site's listed position, with a row for each direction of the field.", "The listed frequencies are harmonic, at Γ and transverse, with each degenerate set given once. Stability away from Γ wasn't calculated.", "The remaining notes are on the crystal's structure and ground state.", "The gap in r²SCAN is typically 20 to 30% too narrow, by our tests."], "values": {"static_permittivity": 54.3, "electronic_permittivity": 4.48, "ionic_permittivity": 49.8, "refractive_index": 2.12, "principal_refractive_indices": [2.117, 2.117, 2.117], "birefringence": 0.0, "reflectance_below_the_gap": 0.128, "electronic_polarisability_Å3_per_formula_unit": 9.54, "static_permittivity_tensor": [[54.3, 0, 0], [0, 54.3, 0], [0, 0, 54.3]], "electronic_permittivity_tensor": [[4.48, 0, 0], [0, 4.48, 0], [0, 0, 4.48]], "born_charges_e": [{"site": "Ba", "mean": 2.71}, {"site": "Zr", "mean": 6.01}, {"site": "O", "mean": -2.91, "tensor": [[-4.73, 0, 0], [0, -2.0, 0], [0, 0, -2.0]]}], "infrared_active_frequencies_cm-1": [104, 198, 495], "permittivity_that_each_adds": [28.6, 19.2, 1.99], "other_optical_frequencies_cm-1": [199], "highest_polar_longitudinal_frequency_cm-1": 691}, "measured": ["The measured highest infrared-active phonon that isn't an LO mode is 516 cm⁻¹, at room temperature, by infrared reflectivity, on a single crystal (Gim et al., arXiv:2206.14042, 2022).", "The measured static permittivity is 36, by dielectric measurements, on a polycrystal (Levin et al., Journal of Solid State Chemistry, 2003).", "A measured frequency includes anharmonicity, which a harmonic one leaves out, and a mode that the measurement doesn't see can lie higher.", "A static permittivity can change greatly with temperature where a phonon is soft.", "Measured: electronic permittivity 4.", "Measured: highest zone-centre phonon 516 cm⁻¹ (cubic perovskite, single crystal, infrared reflectivity with Kramers-Kronig analysis).", "Measured: static permittivity 40 (ceramic, at 7 GHz).", "Measured: static permittivity 43 (perovskite, 298 K)."], "structure": {"cell": {"a": 4.205}, "sites": [["Ba", "1a", 0, 0, 0], ["Zr", "1b", 0.5, 0.5, 0.5], ["O", "3c", 0, 0.5, 0.5]], "relaxed_in": "r²SCAN", "starting_structure": "a calculated one from the Open Quantum Materials Database"}, "ground_state": {"method": "r²SCAN", "program": "dft", "energy_above_hull_meV_per_atom": 0, "magnetic_order": "none"}, "notes_on_the_results": {"notes": ["Of the 49.8 that the ions add to the mean permittivity, 28.6 comes from the vibration at 104 cm⁻¹ (kinetic energy 45% Ba, 43% O and 12% Zr) and 19.2 from that at 198 cm⁻¹ (54% Zr and 41% O). The polar vibrations' mean frequency, weighted by what each adds and taken over inverse squares, is 126 cm⁻¹.", "The lowest optical vibration's kinetic energy is 45% Ba, 43% O and 12% Zr, and the highest one's 99% O.", "The structure's symmetry forbids piezoelectricity.", "The remaining notes are on the crystal's structure and ground state.", "The crystal's relaxation began in space group P4mm with 5 atoms in the primitive cell, and ended within 0.03 Å of the higher symmetry of space group Pm-3m."]}, "run_times": {"this_property": ["r²SCAN DFPT Γ-point phonons, permittivity and Born charges with their ground state (5 atoms, 128 k-points, 128-point k-mesh for the field's response in a reduced basis, 768-point k-mesh for the sum of the electric susceptibility): 50 s on 4 vCPUs (AMD EPYC)."]}}